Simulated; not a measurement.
{"material": "amorphous SiO₂/largely crystalline HfO₂ with an oxide layer of 75% Y and 25% Eu", "family": "dipole layers between amorphous silica and largely crystalline hafnia", "design": {"dopant": "Y", "codopant": "Eu", "share": 25}, "added_cations_1e14_per_cm2": {"Eu": 1.81, "Y": 5.44}, "method": "Learned potentials made this structure. NEP89 quenched the two films, and PET-MAD relaxed them, and then, with every mass set to 25 u, melted the middle of the stack at 5000 K, held it at 3200 K for 4.5 ps, cooled it to 1400 K in 9 ps and then to 100 K, and relaxed it. r²SCAN in VASP at 420 eV (PAW, Γ point, dipole correction) then relaxed it for up to 12 steps, towards 0.12 eV/Å. Atoms tagged 0 stayed where the potentials put them, and those tagged 2 moved as one body. A threshold shift is the vacuum step of a blank, which is the same stack with a layer of HfO₂, less this stack's. The learned potential is poor for open 4f shells, so it melted Y in place of Eu, and only the DFT relaxation tells the two apart. There Eu is trivalent, with its 4f electrons held in the core, so their levels are left out of the gap. Our DFT code has no PAW file of Eu, Gd or Yb with 4f in the core, so VASP calculated these cells. The undoped ones are our DFT code's.", "check_against_measurements": "This method missed its check: for six elements, differences between mean shifts were 0.32 V off, where 0.25 was allowed and predicting no change gives 0.44. That supports a large change's direction, and not its size. The other quantities are unchecked. No measured shift was compared for Eu. Measured with Y alone, in other stacks: −0.14 V for 0.1 nm of its oxide, and −0.22 V for 0.7 nm (Zheng et al., IEEE Transactions on Electron Devices, 2022).", "limits": "There is no silicon channel, gate metal or fixed charge, and the layer was put at the interface by hand. The potentials have no explicit long-range electrostatics. PET-MAD's energies favour large dipoles more than r²SCAN's do, so it probably exaggerates differences between layers. The slab's free faces can set its gap. The melt's height is fixed by an assumed volume for each oxide, which the added thickness mostly repeats.", "note": "This is one small glass. Its step scatters from glass to glass by 0.6 to 1.2 V, depending on the layer, so only the mean of many is a prediction. A state's shares are of its weight inside VASP's PAW spheres, and another division would give other shares.", "zero_of_the_shifts": "The blank only adds HfO₂ to HfO₂, which should shift nothing, yet its vacuum step lies 0.26 ± 0.05 V from that of the stack with no layer, for an unknown cause. So the zero of these shifts is unsure by about that much, and those from the blank were mostly more negative than the measured ones.", "threshold_shift_of_all_cells_V": {"mean": -0.601, "standard_error": 0.073, "cells": 128, "mean_from_the_stack_with_no_layer": -0.336}, "r2SCAN": {"vacuum_step_hafnia_less_silica_eV": -1.377, "slab_gap_eV": 3.898, "highest_filled_state_shares": {"Si": 0.01, "O": 0.95, "Hf": 0.0, "Eu": 0.03, "Y": 0.0}, "lowest_empty_state_shares": {"Si": 0.0, "O": 0.16, "Hf": 0.84, "Eu": 0.0, "Y": 0.01}, "threshold_shift_V": -0.163, "largest_force_left_eV_per_angstrom": 0.059, "dopants": {"Eu": {"effective_coordination_number": 5.37, "oxygen_bond_angstrom": 2.313, "share_of_its_oxygens_on_Si": 0.6, "share_of_its_oxygens_on_Hf": 0.5}, "Y": {"effective_coordination_number": 5.34, "oxygen_bond_angstrom": 2.261, "share_of_its_oxygens_on_Si": 0.25, "share_of_its_oxygens_on_Hf": 0.71}}, "Si_O_Si_bridges": 44, "oxygens_on_one_Si": 8, "O_O_bonds": 0}, "structure_from_the_learned_potentials": {"cell_angstrom": [10.5, 10.5, 30.0], "elements": "Si O Si O O O O Si Si Si O Si Si O O O O O Si O O O Si Si O O Si O O Si Si O Si O O O O O Si O O Si O O O O O Si Si O O O O Si Si O O O O O O Si Si O O O O Si O Si O O O Hf Hf O Hf Hf O Hf Hf O O O O O O O O O Hf Hf Hf O O O O O O O Hf Hf Hf Hf O O O O Hf O O O Hf O O Hf O O O O O Hf O O O O O Hf O O O O Hf O Hf Hf Hf Hf O O O O O Hf Eu O O O Y O O Y Y O O O O O Eu Y Y O O Y", "tags": "11111001000011011001110101010110000100111000010100101100000111001011101122211121121121111122211112121112121211111212221211212212111211111211122111111111111111111111", "positions_angstrom": [[6.458, 7.028, 9.877], [2.008, 2.783, 15.458], [2.224, 5.671, 12.142], [3.414, 0.236, 11.965], [7.295, 0.511, 10.11], [4.228, 0.771, 6.29], [3.615, 0.023, 8.644], [0.192, 5.241, 10.009], [8.544, 1.323, 6.406], [1.654, 8.799, 6.91], [7.317, 7.693, 6.387], [6.32, 3.353, 6.442], [6.989, 6.122, 12.723], [7.214, 3.302, 10.249], [10.498, 6.438, 8.831], [7.078, 6.257, 11.124], [9.382, 4.571, 10.723], [3.289, 8.769, 6.741], [4.272, 9.977, 7.26], [6.725, 8.563, 10.304], [0.596, 0.302, 12.432], [2.829, 6.98, 13.003], [1.027, 1.058, 6.121], [5.845, 2.906, 9.516], [3.034, 5.487, 8.307], [5.028, 1.746, 10.334], [7.544, 6.204, 7.03], [8.076, 6.878, 13.619], [8.376, 9.32, 8.27], [4.822, 1.063, 11.821], [8.193, 3.691, 11.466], [3.107, 3.1, 7.416], [0.102, 6.146, 7.251], [7.594, 2.522, 5.857], [7.888, 10.376, 5.99], [8.627, 2.426, 12.325], [9.104, 5.886, 6.723], [1.35, 9.315, 8.452], [1.966, 1.037, 11.837], [9.76, 10.304, 10.19], [0.94, 5.995, 11.245], [2.081, 4.222, 7.951], [1.308, 1.248, 7.727], [0.946, 4.78, 6.944], [2.177, 1.953, 5.343], [2.267, 2.38, 12.586], [8.712, 1.345, 8.05], [7.043, 9.851, 11.199], [7.343, 9.203, 6.99], [6.665, 4.953, 6.449], [5.224, 2.158, 12.912], [1.139, 9.95, 5.863], [5.851, 10.281, 12.164], [4.013, 5.492, 9.62], [8.544, 0.18, 9.174], [5.803, 9.532, 7.382], [6.145, 2.661, 7.92], [0.892, 7.412, 6.602], [7.179, 6.339, 8.608], [7.279, 4.49, 12.729], [1.162, 4.067, 9.343], [9.983, 9.805, 11.731], [2.012, 0.276, 8.838], [4.918, 3.121, 5.605], [3.382, 5.255, 11.105], [10.025, 1.533, 5.761], [1.718, 0.991, 10.226], [4.147, 6.724, 14.013], [4.98, 4.248, 9.479], [3.613, 2.255, 6.116], [4.858, 6.874, 9.663], [8.334, 9.754, 12.233], [2.006, 9.662, 22.808], [9.012, 7.991, 23.938], [0.273, 5.554, 22.33], [4.004, 3.722, 17.386], [9.061, 2.639, 21.692], [0.598, 4.247, 14.914], [9.022, 4.565, 22.836], [3.945, 4.357, 19.323], [5.426, 7.477, 19.905], [7.263, 6.746, 24.066], [3.896, 8.741, 20.428], [7.015, 1.025, 21.38], [5.511, 1.599, 23.512], [9.374, 8.552, 15.362], [9.367, 4.316, 19.168], [1.964, 1.733, 19.699], [5.583, 5.475, 18.893], [0.058, 8.951, 20.318], [3.754, 0.263, 23.345], [7.255, 0.263, 23.357], [5.51, 7.999, 23.932], [9.089, 10.052, 18.215], [5.747, 0.257, 18.4], [3.834, 1.203, 21.568], [7.243, 2.356, 18.246], [3.765, 9.185, 24.648], [7.23, 8.815, 19.892], [9.013, 1.595, 23.528], [0.336, 0.409, 19.498], [1.97, 2.615, 17.488], [9.891, 10.308, 16.362], [3.773, 5.558, 22.328], [1.857, 7.055, 18.314], [2.012, 1.599, 23.51], [0.334, 6.332, 20.422], [2.002, 7.092, 22.132], [5.336, 2.076, 17.379], [3.727, 3.702, 21.317], [3.477, 1.133, 17.425], [7.433, 6.184, 20.348], [1.977, 2.602, 21.72], [5.523, 4.571, 22.825], [7.306, 5.001, 17.003], [0.252, 0.261, 23.355], [5.504, 7.091, 22.126], [3.763, 6.744, 24.069], [2.01, 9.652, 18.922], [0.258, 9.181, 24.657], [4.35, 5.267, 14.702], [7.508, 0.404, 19.314], [7.252, 9.184, 24.657], [3.666, 6.168, 20.378], [2.022, 4.569, 22.827], [0.263, 6.74, 24.075], [7.281, 3.62, 21.13], [7.278, 5.555, 22.328], [0.269, 3.599, 21.385], [1.225, 9.504, 15.803], [5.058, 2.637, 19.596], [5.512, 9.664, 22.796], [7.478, 4.299, 18.861], [9.13, 1.512, 19.96], [0.404, 5.447, 18.534], [8.953, 7.654, 19.998], [5.516, 2.634, 21.732], [2.009, 7.994, 23.937], [6.848, 7.541, 15.897], [1.98, 4.178, 19.029], [0.408, 1.047, 21.546], [9.016, 7.088, 22.13], [9.006, 9.658, 22.811], [1.958, 7.908, 20.156], [7.635, 2.533, 14.279], [9.385, 6.884, 18.171], [5.549, 6.88, 13.139], [8.445, 0.556, 15.202], [2.842, 8.661, 17.062], [5.722, 2.394, 15.503], [9.173, 3.988, 14.87], [0.828, 8.075, 14.148], [7.5, 8.946, 14.436], [1.928, 4.682, 13.369], [10.474, 8.384, 12.219], [0.474, 1.217, 17.522], [4.726, 7.809, 18.048], [0.395, 6.226, 15.124], [3.704, 3.159, 14.106], [8.717, 6.314, 15.89], [3.805, 0.33, 19.555], [3.867, 7.738, 15.25], [0.61, 4.249, 16.928], [5.412, 6.18, 16.688]]}, "structure_after_r2SCAN": {"cell_angstrom": [10.5, 10.5, 30.0], "elements": "Si O Si O O O O Si Si Si O Si Si O O O O O Si O O O Si Si O O Si O O Si Si O Si O O O O O Si O O Si O O O O O Si Si O O O O Si Si O O O O O O Si Si O O O O Si O Si O O O Hf Hf O Hf Hf O Hf Hf O O O O O O O O O Hf Hf Hf O O O O O O O Hf Hf Hf Hf O O O O Hf O O O Hf O O Hf O O O O O Hf O O O O O Hf O O O O Hf O Hf Hf Hf Hf O O O O O Hf Eu O O O Y O O Y Y O O O O O Eu Y Y O O Y", "tags": "11111001000011011001110101010110000100111000010100101100000111001011101122211121121121111122211112121112121211111212221211212212111211111211122111111111111111111111", "positions_angstrom": [[6.45, 7.076, 9.844], [1.898, 2.931, 15.388], [2.208, 5.772, 12.1], [3.411, 0.297, 12.025], [7.3, 0.547, 10.101], [4.228, 0.771, 6.29], [3.615, 0.023, 8.644], [0.185, 5.252, 9.999], [8.544, 1.323, 6.406], [1.654, 8.799, 6.91], [7.317, 7.693, 6.387], [6.32, 3.353, 6.442], [6.967, 6.23, 12.679], [7.203, 3.349, 10.232], [10.498, 6.438, 8.831], [7.105, 6.34, 11.089], [9.375, 4.609, 10.72], [3.289, 8.769, 6.741], [4.272, 9.977, 7.26], [6.661, 8.623, 10.27], [0.592, 0.375, 12.428], [2.795, 7.115, 12.908], [1.027, 1.058, 6.121], [5.839, 2.918, 9.512], [3.034, 5.487, 8.307], [5.034, 1.756, 10.346], [7.544, 6.204, 7.03], [8.028, 7.008, 13.58], [8.376, 9.32, 8.27], [4.829, 1.105, 11.848], [8.171, 3.755, 11.448], [3.107, 3.1, 7.416], [0.102, 6.146, 7.251], [7.594, 2.522, 5.857], [7.888, 10.376, 5.99], [8.599, 2.496, 12.319], [9.104, 5.886, 6.723], [1.35, 9.315, 8.452], [1.967, 1.107, 11.829], [9.781, 10.346, 10.167], [0.927, 6.048, 11.2], [2.081, 4.222, 7.951], [1.308, 1.248, 7.727], [0.946, 4.78, 6.944], [2.177, 1.953, 5.343], [2.275, 2.499, 12.483], [8.712, 1.345, 8.05], [7.027, 9.886, 11.18], [7.343, 9.203, 6.99], [6.665, 4.953, 6.449], [5.256, 2.198, 12.928], [1.139, 9.95, 5.863], [5.867, 10.318, 12.19], [4.013, 5.509, 9.613], [8.544, 0.18, 9.174], [5.803, 9.532, 7.382], [6.145, 2.661, 7.92], [0.892, 7.412, 6.602], [7.179, 6.339, 8.608], [7.246, 4.591, 12.689], [1.16, 4.072, 9.345], [9.996, 9.86, 11.706], [2.012, 0.276, 8.838], [4.918, 3.121, 5.605], [3.386, 5.314, 11.106], [10.025, 1.533, 5.761], [1.736, 0.988, 10.225], [4.11, 6.916, 13.92], [4.953, 4.246, 9.486], [3.613, 2.255, 6.116], [4.857, 6.89, 9.626], [8.343, 9.782, 12.186], [1.937, 9.962, 22.632], [8.943, 8.291, 23.763], [0.204, 5.854, 22.154], [3.866, 3.924, 17.29], [9.002, 2.939, 21.525], [0.551, 4.437, 14.868], [8.953, 4.865, 22.66], [3.848, 4.629, 19.191], [5.372, 7.757, 19.758], [7.194, 7.046, 23.89], [3.84, 9.0, 20.284], [6.932, 1.308, 21.217], [5.442, 1.899, 23.337], [9.369, 8.738, 15.249], [9.303, 4.607, 19.022], [1.889, 2.002, 19.541], [5.508, 5.72, 18.775], [-0.005, 9.211, 20.188], [3.684, 0.564, 23.17], [7.186, 0.563, 23.181], [5.441, 8.3, 23.756], [9.032, 10.264, 18.144], [5.682, 0.507, 18.308], [3.749, 1.524, 21.425], [7.15, 2.622, 18.162], [3.696, 9.486, 24.473], [7.156, 9.082, 19.776], [8.944, 1.895, 23.353], [0.26, 0.651, 19.376], [1.882, 2.828, 17.417], [9.852, 10.457, 16.291], [3.704, 5.858, 22.153], [1.808, 7.332, 18.157], [1.943, 1.899, 23.335], [0.272, 6.611, 20.256], [1.932, 7.392, 21.956], [5.237, 2.315, 17.339], [3.669, 4.004, 21.18], [3.402, 1.316, 17.308], [7.382, 6.461, 20.178], [1.908, 2.906, 21.552], [5.454, 4.872, 22.65], [7.228, 5.234, 16.876], [0.183, 0.561, 23.18], [5.434, 7.391, 21.95], [3.694, 7.044, 23.893], [1.945, 9.916, 18.822], [0.189, 9.481, 24.481], [4.296, 5.489, 14.677], [7.447, 0.677, 19.206], [7.183, 9.484, 24.481], [3.588, 6.453, 20.215], [1.953, 4.869, 22.651], [0.194, 7.04, 23.9], [7.206, 3.905, 20.974], [7.209, 5.856, 22.152], [0.198, 3.893, 21.245], [1.194, 9.728, 15.722], [4.944, 2.901, 19.465], [5.443, 9.964, 22.621], [7.421, 4.581, 18.737], [9.066, 1.778, 19.823], [0.364, 5.731, 18.39], [8.892, 7.944, 19.833], [5.442, 2.936, 21.581], [1.94, 8.294, 23.761], [6.806, 7.792, 15.811], [1.889, 4.46, 18.98], [0.345, 1.351, 21.388], [8.947, 7.388, 21.955], [8.937, 9.958, 22.635], [1.9, 8.169, 19.993], [7.582, 2.694, 14.291], [9.34, 7.149, 18.03], [5.512, 6.988, 13.042], [8.387, 0.696, 15.171], [2.864, 9.03, 16.94], [5.619, 2.637, 15.48], [9.135, 4.216, 14.822], [0.86, 8.241, 14.109], [7.468, 9.158, 14.354], [1.892, 4.816, 13.344], [10.516, 8.442, 12.168], [0.398, 1.414, 17.415], [4.7, 8.093, 17.914], [0.374, 6.411, 15.092], [3.684, 3.304, 14.086], [8.675, 6.526, 15.777], [3.738, 0.585, 19.459], [3.811, 7.99, 15.105], [0.576, 4.432, 16.871], [5.359, 6.442, 16.579]]}, "run_times": ["melt and quench of 2 cells with the learned potential PET-MAD, 64 runs (164 atoms): 2,312 to 5,777 s each on 4 vCPUs (AMD EPYC, Intel Xeon).", "r²SCAN relaxation in VASP, 128 runs (164 atoms): 1,114 to 4,416 s each on 16 vCPUs (AMD EPYC, Intel Xeon).", "HSE06 single point in VASP, 4 runs (164 atoms): 1,417 to 2,151 s each on 16 vCPUs (AMD EPYC)."]}